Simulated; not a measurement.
{"formula": "Ni5In", "space_group": "Cmmm", "property": "relaxed structure and formation energy", "method": {"name": "r²SCAN", "program": "dft", "known_error": "On magnetic metals in our tests, it missed measured formation enthalpies by 0.08 eV per atom and volumes by 2% on average. Its competing phases and elements may have used any of our builds. Put on one zero, their energies agreed within 0.13 meV per atom in nine of ten, but about one magnetic run in fifty ended in another state."}, "notes": ["A learned potential took the relaxation's first steps, and DFT finished it. No distortion of lower symmetry was looked for, except any that an order of spins or orbitals brings, so the crystal may be unstable against one.", "The hull is built from a list of measured and predicted phases of these elements, in the same method. Most of those were relaxed by a learned potential and then loosely by DFT, which in a few left the potential's cell as it was.", "In our tests the cohesive energies of 22 transition metals missed by 0.4 eV per atom on average, and a compound carries its elements' errors in proportion.", "The states at the Fermi level are averaged over about 0.1 eV.", "A label such as Ni1 counts that element's sites, in the structure's order.", "The formation energy is relative to ferromagnetic fcc Ni and tetragonal In.", "Our list of phases has no other structure of this formula, so none was compared.", "r²SCAN can give a metal moments that are too large, or that the real one lacks, and can choose the wrong order."], "structure": {"cell": {"a": 3.658, "b": 10.823, "c": 3.62}, "sites": [["Ni", "2a", 0, 0, 0], ["Ni", "4i", 0, 0.324, 0], ["Ni", "4j", 0, 0.1739, 0.5], ["In", "2c", 0.5, 0, 0.5]], "relaxed_in": "r²SCAN", "before_relaxation": {"source": "a calculated one from the Alexandria database", "space_group": "Cmmm", "cell": {"a": 3.691, "b": 10.885, "c": 3.683}, "sites": [["Ni", "2a", 0, 0, 0], ["Ni", "4i", 0, 0.3242, 0], ["Ni", "4j", 0, 0.1743, 0.5], ["In", "2c", 0.5, 0, 0.5]]}}, "values": {"formation_energy_eV_per_atom": -0.002, "energy_above_hull_meV_per_atom": 72, "cohesive_energy_eV_per_atom": 4.28, "band_gap_eV": 0.0, "states_at_fermi_level_per_eV_per_atom": 0.91, "unenhanced_sommerfeld_coefficient_mJ_per_K2_per_mol_of_atoms": 2.15, "density_g_per_cm3": 9.46, "volume_Å3_per_atom": 11.94, "magnetic_order": "ferromagnetic", "kind_of_order_is_decided_in_this_method": true, "net_moment_μB_per_formula_unit": 2.46, "dimensions_of_bonding": 3, "is_polar": false, "nearest_neighbours_Å": {"Ni–Ni": 2.43, "Ni–In": 2.57}, "neighbours": {"Ni1": "4 In at 2.57 Å and 8 Ni (4 at 2.61 and 4 at 2.64 Å) [cuboctahedron]", "Ni2": "10 Ni (4 at 2.43, 4 at 2.57 and 2 at 2.64 Å) and 2 In at 2.63 Å [cuboctahedron]", "Ni3": "10 Ni at 2.43 to 2.61 Å and 2 In at 2.62 Å [cuboctahedron]", "In": "12 Ni (4 at 2.57, 4 at 2.62 and 4 at 2.63 Å) [cuboctahedron]"}, "shortest_distances_of_other_pairs_Å": {"In–In": 3.62}, "lowest_mixture_of_other_formulas": [{"formula": "Ni", "share_of_atoms": 0.667}, {"formula": "NiIn", "space_group": "P6/mmm", "share_of_atoms": 0.333, "formation_energy_eV_per_atom": -0.222, "structure_is_from": "the Materials Project"}], "energy_above_that_mixture_meV_per_atom": 72}, "notes_on_the_results": {"notes": ["The relaxed crystal is itself among the listed phases, one from Alexandria."]}, "run_times": {"relaxation_and_ground_state": ["The learned potential PET-OMat, first guess at the structure, which DFT may not use (6 atoms): 9 s on 4 vCPUs (Intel Xeon).", "r²SCAN single point, 20 runs: from 9 s (6 atoms, 480 k-points, light settings) to 64 s (12 atoms, 288 k-points, spin-polarised, light settings) on 4 vCPUs, summing to 10 min.", "r²SCAN single point, 14 runs (12 atoms, spin-polarised): from 9 s (240 k-points, light settings) to 32 s (270 k-points, light settings) on 16 vCPUs, summing to 4.2 min.", "r²SCAN relaxation, 3 runs (spin-polarised, 5 steps): from 10 s (6 atoms, 540 k-points) to 24 s (12 atoms, 270 k-points) on 16 vCPUs (Intel Xeon), summing to 57 s.", "r²SCAN single point with band energies (6 atoms, 1,200 k-points, bands at 485 k-points, spin-polarised): 20 s on 16 vCPUs (Intel Xeon).", "Together these used 2.1 vCPU-hours."]}}